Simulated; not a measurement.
{"formula": "RaNi2F6", "space_group": "P-31m", "property": "relaxed structure and formation energy", "method": {"name": "r²SCAN+U (U = 2.4 eV on Ni)", "program": "dft", "known_error": "On oxides and halides with a U in our tests, it missed measured formation enthalpies by 0.03 eV per atom and volumes by 1% on average."}, "notes": ["DFT took every step of the relaxation. No distortion of lower symmetry was looked for, except any that an order of spins or orbitals brings, so the crystal may be unstable against one.", "The values with spin–orbit coupling rest on a further run, with no atom moved and the spins started along c. All the others leave it out.", "The hull is built from a list of measured and predicted phases of these elements, in the same method. Most of those were relaxed by a learned potential and then loosely by DFT, which in a few left the potential's cell as it was.", "The energies of the metals with a U, and of O₂, F₂ and Cl₂, each have a shift that is fitted to measured formation enthalpies.", "In our tests on fluorides of Cr and Co, the method favoured the metal's higher valence by about 0.2 eV per metal atom, which bears on the energy above the hull.", "The formation energy is relative to bcc Ra, Ni's fitted energy and F₂'s fitted energy.", "Our list of phases has no other structure of this formula, so none was compared.", "Nearly all the compounds of Ra from which the hull is built are copies of like elements' compounds, so a missing competing phase is likelier than usual.", "Radium has no stable isotope, so this crystal is radioactive.", "In our tests on five chlorides and bromides, the gap in r²SCAN with a U was up to 1.5 eV too narrow. We have tested no fluoride, whose gap may be several eV too narrow.", "r²SCAN+U can choose the wrong magnetic order, or give one to a crystal that really has none."], "caution": "Some of these results are doubtful; see the notes after them.", "values": {"formation_energy_eV_per_atom": -2.902, "energy_above_hull_meV_per_atom": 35, "band_gap_eV": 5.29, "gap_is_direct": false, "least_direct_gap_eV": 5.3, "density_g_per_cm3": 5.34, "volume_Å3_per_atom": 15.81, "magnetic_order": "antiferromagnetic", "kind_of_order_is_decided_in_this_method": false, "net_moment_μB_per_formula_unit": 0.0, "formation_energy_with_spin_orbit_eV_per_atom": -2.9, "band_gap_with_spin_orbit_eV": 5.26, "dimensions_of_bonding": 3, "is_polar": false, "nearest_neighbours_Å": {"Ni–F": 2.01, "Ra–F": 2.68}, "neighbours": {"Ra": "6 F at 2.68 Å [RaF₆ octahedron, angles 82 to 98°]", "Ni": "6 F at 2.01 Å [NiF₆ octahedron, angles 80 to 98°]", "F": "2 Ni at 2.01 Å (100° apart) and 1 Ra at 2.68 Å"}, "shortest_distances_of_other_pairs_Å": {"Ni–Ni": 3.08}, "lowest_mixture_of_other_formulas": [{"formula": "Ra2Ni3F10", "space_group": "C2/m", "share_of_atoms": 0.625, "formation_energy_eV_per_atom": -3.057, "structure_is_by_analogy": true}, {"formula": "Ra2Ni7F18", "space_group": "P-1", "share_of_atoms": 0.375, "formation_energy_eV_per_atom": -2.735, "structure_is_by_analogy": true}], "energy_above_that_mixture_meV_per_atom": 35}, "structure": {"cell": {"a": 5.337, "c": 5.768}, "sites": [["Ra", "1a", 0, 0, 0], ["Ni", "2d", "1/3", "2/3", 0.5], ["F", "6k", 0.3797, 0, 0.3044]], "relaxed_in": "r²SCAN+U (U = 2.4 eV on Ni)", "before_relaxation": {"source": "a guess, made by putting other elements into another crystal's structure, with its cell estimated from like compounds, by learned potentials and a fit to DFT's volumes", "space_group": "P-31m", "cell": {"a": 5.424, "c": 5.262}, "sites": [["Ra", "1a", 0, 0, 0], ["Ni", "2d", "1/3", "2/3", 0.5], ["F", "6k", 0.3758, 0, 0.2983]]}}, "notes_on_the_results": {"notes": ["The lowest orders that were compared lie within 1 meV per magnetic atom of each other, so in this method the crystal would order only below about 10 K, if at all, unless other pairs of spins couple more strongly.", "Through its 6 F, Ra shares corners with 12 Ni. Through its 6 F, Ni shares edges with 3 Ni, and corners with 6 Ra.", "The relaxed crystal is itself among the listed phases, one built by analogy with a form of BaNi₂F₆.", "The magnetic order is undecided, since the lowest states are too close to rank with confidence.", "The gap depends on the order: in r²SCAN+U and on the same k-points, another state, with a net moment of 4.0 μB per formula unit, has a gap that is 0.28 eV narrower.", "Occupations of the d shells' natural orbitals, out of 1 for each spin, with U = 2.4 eV on Ni: Ni, majority 1.00 × 5 and minority 1.00 × 3, 0.10 × 2.", "The band gap is indirect, from a point near k = (0.33, 0.33, 0.23) to Γ. The least direct gap lies at a point near k = (0.33, 0.33, 0.26). Here k is in the reciprocal axes of the conventional cell."]}, "run_times": {"relaxation_and_ground_state": ["r²SCAN+U single point, 18 runs: from 10 s (9 atoms, 81 k-points, light settings) to 85 s (9 atoms, 7×7×7 k-mesh, spin-polarised) on 4 vCPUs (Intel Xeon), summing to 8.8 min.", "r²SCAN+U single point, 3 runs (18 atoms, spin-polarised, light settings): from 7 s (144 k-points) to 29 s (126 k-points) on 16 vCPUs, summing to 53 s.", "r²SCAN+U relaxation, 2 runs (9 atoms, 81 k-points, spin-polarised): 42 s (2 steps) and 2.0 min (9 steps) on 4 vCPUs (Intel Xeon).", "r²SCAN+U single point with band energies, 3 runs (9 atoms, 7×7×7 k-mesh, spin-polarised): from 29 s (bands at 67 k-points) to 36 s (bands at 43 k-points) on 16 vCPUs (Intel Xeon), summing to 98 s.", "r²SCAN+U single point with band energies (9 atoms, 4×4×4 k-mesh, bands at 11 k-points, spin-polarised): 35 s on 4 vCPUs (Intel Xeon).", "r²SCAN+U+SOC single point with band energies (9 atoms, 4×4×4 k-mesh, bands at 11 k-points): 5.4 min on 4 vCPUs (Intel Xeon).", "Together these used 1.8 vCPU-hours."]}}